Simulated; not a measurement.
{"material": "amorphous SiO₂/largely crystalline HfO₂ with an oxide layer of 75% Ga and 25% Y", "family": "dipole layers between amorphous silica and largely crystalline hafnia", "design": {"dopant": "Ga", "codopant": "Y", "share": 25}, "added_cations_1e14_per_cm2": {"Ga": 5.44, "Y": 1.81}, "method": "Learned potentials made this structure. NEP89 quenched the two films, and PET-MAD relaxed them, and then, with every mass set to 25 u, melted the middle of the stack at 5000 K, held it at 3200 K for 4.5 ps, cooled it to 1400 K in 9 ps and then to 100 K, and relaxed it. r²SCAN at 500 eV (PAW, Γ point, dipole correction) then relaxed it for up to 12 steps, towards 0.12 eV/Å. Atoms tagged 0 stayed where the potentials put them, and those tagged 2 moved as one body. The undoped stacks' and crystalline oxides' values were calculated beforehand in the DFT code, with the same PAW files. A threshold shift is the vacuum step of a blank, which is the same stack with a layer of HfO₂, less this stack's.", "check_against_measurements": "This method missed its check: for six elements, differences between mean shifts were 0.32 V off, where 0.25 was allowed and predicting no change gives 0.44. That supports a large change's direction, and not its size. The other quantities are unchecked. No measured shift was compared for Ga. Measured with Y alone, in other stacks: −0.14 V for 0.1 nm of its oxide, and −0.22 V for 0.7 nm (Zheng et al., IEEE Transactions on Electron Devices, 2022).", "limits": "There is no silicon channel, gate metal or fixed charge, and the layer was put at the interface by hand. The potentials have no explicit long-range electrostatics. PET-MAD's energies favour large dipoles more than r²SCAN's do, so it probably exaggerates differences between layers. The slab's free faces can set its gap. The melt's height is fixed by an assumed volume for each oxide, which the added thickness mostly repeats.", "note": "This is one small glass. Its step scatters from glass to glass by 0.6 to 1.2 V, depending on the layer, so only the mean of many is a prediction. A state's shares are as the DFT code divides it among the atoms, and another division would give other shares.", "zero_of_the_shifts": "The blank only adds HfO₂ to HfO₂, which should shift nothing, yet its vacuum step lies 0.26 ± 0.05 V from that of the stack with no layer, for an unknown cause. So the zero of these shifts is unsure by about that much, and those from the blank were mostly more negative than the measured ones. This layer's mean shift is negative from the blank and positive from the stack with no layer, so the calculation doesn't show which way it moves a threshold.", "threshold_shift_of_all_cells_V": {"mean": -0.03, "standard_error": 0.063, "cells": 128, "mean_from_the_stack_with_no_layer": 0.234}, "r2SCAN": {"vacuum_step_hafnia_less_silica_eV": -1.192, "slab_gap_eV": 4.29, "highest_filled_state_shares": {"Si": 0.0, "O": 0.94, "Hf": 0.06, "Y": 0.0, "Ga": 0.0}, "lowest_empty_state_shares": {"Si": 0.02, "O": 0.56, "Hf": 0.27, "Y": 0.01, "Ga": 0.14}, "threshold_shift_V": -0.316, "largest_force_left_eV_per_angstrom": 0.055, "dopants": {"Ga": {"effective_coordination_number": 4.34, "oxygen_bond_angstrom": 1.886, "share_of_its_oxygens_on_Si": 0.38, "share_of_its_oxygens_on_Hf": 0.62}, "Y": {"effective_coordination_number": 4.37, "oxygen_bond_angstrom": 2.213, "share_of_its_oxygens_on_Si": 0.6, "share_of_its_oxygens_on_Hf": 0.5}}, "Si_O_Si_bridges": 41, "oxygens_on_one_Si": 14, "O_O_bonds": 0}, "structure_from_the_learned_potentials": {"cell_angstrom": [10.5, 10.5, 29.0], "elements": "Si O O O O O O Si O Si O O Si O Si Si O O O O O O O Si O Si Si Si O Si O O Si O Si O O O Si Si O O O O O O Si Si O O O O O O Si Si O O O O O Si Si O O O O Si O Si O Si O Hf Hf O Hf Hf Hf O O Hf Hf O O Hf Hf O Hf O O O O O O O Hf O Hf Hf O O O Hf O O O O O O Hf O O Hf O O O Hf O O O Hf O O O Hf O Hf O O O O O O O Hf Hf O Hf Hf O O O O O O O Y Ga Ga O O O O O O Ga Ga O Ga O O Ga Y", "tags": "00010101010100010110011010101001110000010110100111100011001011001011111012222121222122121121212221111221221122111111122222211221112121211221211111111111111111111111", "positions_angstrom": [[4.192, 7.309, 6.39], [10.113, 2.678, 7.066], [5.676, 0.878, 5.268], [4.276, 2.934, 13.423], [7.445, 2.252, 6.774], [4.462, 8.565, 12.889], [2.158, 2.069, 6.545], [4.993, 4.346, 13.775], [2.629, 6.923, 6.163], [10.259, 1.641, 11.519], [1.363, 6.406, 8.491], [4.051, 6.224, 9.833], [7.486, 5.762, 8.724], [6.693, 7.176, 8.611], [5.198, 10.013, 6.087], [8.162, 0.373, 9.845], [8.448, 8.192, 6.524], [7.339, 5.297, 10.265], [7.981, 4.938, 12.742], [10.499, 6.681, 6.123], [5.989, 3.708, 5.4], [3.113, 2.677, 10.962], [2.111, 7.881, 10.539], [3.377, 1.341, 7.34], [8.927, 6.506, 14.755], [1.363, 6.176, 6.863], [1.204, 9.129, 14.994], [5.959, 2.256, 6.15], [6.683, 9.744, 12.397], [1.162, 3.162, 7.226], [6.44, 9.789, 7.108], [10.465, 5.457, 12.87], [2.344, 6.423, 9.897], [9.162, 0.506, 11.096], [8.837, 1.728, 7.371], [5.156, 6.067, 6.031], [8.263, 9.516, 8.927], [6.666, 4.734, 7.77], [5.213, 7.354, 9.228], [0.863, 4.408, 12.0], [4.788, 8.552, 5.484], [4.642, 0.803, 11.904], [6.74, 7.156, 12.073], [4.737, 2.256, 7.25], [6.666, 0.709, 10.33], [1.644, 3.34, 8.782], [6.424, 5.077, 6.176], [6.3, 0.763, 11.917], [10.281, 9.81, 14.885], [10.252, 1.43, 13.095], [10.375, 3.279, 11.237], [8.926, 6.031, 8.041], [8.643, 1.626, 8.978], [3.774, 10.405, 6.756], [3.584, 1.988, 12.377], [6.847, 5.56, 11.804], [4.245, 7.67, 7.988], [7.83, 5.786, 5.676], [5.268, 8.5, 10.405], [1.404, 4.589, 6.54], [9.1, 3.834, 14.698], [9.156, 5.236, 13.793], [8.938, 6.659, 6.53], [8.978, 0.225, 6.758], [1.98, 8.604, 13.667], [2.813, 1.052, 8.838], [1.728, 5.26, 10.909], [2.113, 2.141, 9.812], [1.075, 1.136, 10.618], [5.809, 8.458, 11.968], [5.476, 4.887, 12.284], [8.029, 9.513, 7.316], [2.62, 9.53, 18.228], [9.615, 1.469, 23.305], [4.367, 9.302, 22.204], [0.868, 7.864, 23.729], [6.116, 1.467, 23.306], [3.976, 9.279, 14.85], [9.615, 6.718, 23.304], [4.419, 9.547, 20.104], [2.617, 8.186, 21.912], [7.865, 9.305, 22.207], [2.616, 6.715, 23.301], [6.301, 4.315, 18.222], [0.862, 5.423, 23.671], [0.866, 4.052, 22.203], [9.644, 5.562, 19.556], [7.861, 5.425, 23.678], [2.536, 0.395, 19.688], [0.827, 9.542, 20.11], [7.867, 2.618, 23.731], [4.376, 6.741, 19.774], [6.116, 2.938, 21.916], [5.867, 9.712, 18.034], [7.867, 7.867, 23.732], [4.365, 7.864, 23.73], [7.864, 4.055, 22.206], [7.913, 9.674, 16.632], [7.76, 8.394, 18.254], [6.084, 0.483, 19.597], [4.138, 7.924, 16.234], [2.616, 2.935, 21.91], [4.364, 2.614, 23.73], [4.329, 8.237, 18.367], [7.861, 0.176, 23.68], [9.604, 0.216, 21.72], [0.765, 6.851, 19.754], [7.833, 9.598, 19.877], [0.868, 2.614, 23.729], [2.611, 0.211, 21.719], [2.558, 5.531, 19.573], [8.002, 6.854, 19.763], [4.332, 4.22, 20.064], [4.638, 3.247, 18.346], [9.212, 1.834, 17.832], [9.55, 7.251, 17.781], [7.798, 1.638, 19.87], [0.866, 9.302, 22.203], [9.614, 8.19, 21.916], [6.111, 0.215, 21.72], [0.862, 0.173, 23.673], [4.366, 4.053, 22.203], [2.612, 5.461, 21.718], [6.195, 1.802, 17.805], [5.2, 0.172, 15.272], [6.116, 6.716, 23.305], [6.11, 5.464, 21.718], [6.26, 5.8, 19.629], [1.051, 7.841, 16.052], [9.203, 4.374, 17.846], [4.366, 0.173, 23.675], [10.091, 9.907, 17.949], [6.117, 8.189, 21.916], [4.203, 1.568, 19.407], [9.603, 5.465, 21.719], [9.463, 0.501, 16.249], [9.708, 0.676, 19.554], [9.615, 2.94, 21.916], [2.616, 1.466, 23.303], [0.929, 8.339, 18.419], [4.365, 5.422, 23.674], [6.172, 7.201, 18.067], [7.943, 4.328, 20.109], [0.877, 4.389, 20.037], [2.551, 6.985, 18.087], [1.689, 3.603, 13.144], [7.014, 1.937, 12.706], [2.648, 9.43, 11.765], [1.156, 2.074, 14.028], [6.49, 0.449, 16.47], [3.152, 4.424, 17.741], [2.493, 1.017, 13.124], [0.46, 2.091, 15.76], [0.98, 1.563, 19.518], [3.999, 5.35, 14.504], [2.327, 10.121, 15.602], [7.492, 2.765, 14.266], [7.868, 3.072, 18.566], [0.679, 5.161, 16.129], [10.074, 6.653, 16.112], [7.837, 1.445, 15.479], [6.218, 3.948, 14.757], [10.133, 3.644, 16.395], [2.779, 5.98, 16.067]]}, "structure_after_r2SCAN": {"cell_angstrom": [10.5, 10.5, 29.0], "elements": "Si O O O O O O Si O Si O O Si O Si Si O O O O O O O Si O Si Si Si O Si O O Si O Si O O O Si Si O O O O O O Si Si O O O O O O Si Si O O O O O Si Si O O O O Si O Si O Si O Hf Hf O Hf Hf Hf O O Hf Hf O O Hf Hf O Hf O O O O O O O Hf O Hf Hf O O O Hf O O O O O O Hf O O Hf O O O Hf O O O Hf O O O Hf O Hf O O O O O O O Hf Hf O Hf Hf O O O O O O O Y Ga Ga O O O O O O Ga Ga O Ga O O Ga Y", "tags": "00010101010100010110011010101001110000010110100111100011001011001011111012222121222122121121212221111221221122111111122222211221112121211221211111111111111111111111", "positions_angstrom": [[4.192, 7.309, 6.39], [10.113, 2.678, 7.066], [5.676, 0.878, 5.268], [4.336, 2.854, 13.431], [7.445, 2.252, 6.774], [4.682, 8.476, 12.908], [2.158, 2.069, 6.545], [5.16, 4.22, 13.751], [2.629, 6.923, 6.163], [10.249, 1.696, 11.495], [1.363, 6.406, 8.491], [4.09, 6.213, 9.826], [7.486, 5.762, 8.724], [6.693, 7.176, 8.611], [5.198, 10.013, 6.087], [8.182, 0.37, 9.842], [8.448, 8.192, 6.524], [7.414, 5.228, 10.239], [8.102, 4.955, 12.753], [10.499, 6.681, 6.123], [5.989, 3.708, 5.4], [3.224, 2.614, 10.924], [2.177, 7.881, 10.522], [3.377, 1.341, 7.34], [9.11, 6.523, 14.773], [1.363, 6.176, 6.863], [1.538, 9.13, 14.996], [5.959, 2.256, 6.15], [6.851, 9.696, 12.324], [1.162, 3.162, 7.226], [6.44, 9.789, 7.108], [10.58, 5.502, 12.853], [2.376, 6.422, 9.877], [9.184, 0.521, 11.086], [8.837, 1.728, 7.371], [5.156, 6.067, 6.031], [8.263, 9.516, 8.927], [6.666, 4.734, 7.77], [5.213, 7.354, 9.228], [0.904, 4.419, 11.959], [4.788, 8.552, 5.484], [4.737, 0.728, 11.958], [6.848, 7.088, 11.98], [4.737, 2.256, 7.25], [6.684, 0.715, 10.319], [1.644, 3.34, 8.782], [6.424, 5.077, 6.176], [6.4, 0.722, 11.921], [10.65, 9.864, 14.833], [10.229, 1.516, 13.079], [10.346, 3.343, 11.223], [8.926, 6.031, 8.041], [8.643, 1.626, 8.978], [3.774, 10.405, 6.756], [3.657, 1.933, 12.35], [6.958, 5.484, 11.779], [4.245, 7.67, 7.988], [7.83, 5.786, 5.676], [5.288, 8.5, 10.412], [1.404, 4.589, 6.54], [9.264, 3.851, 14.673], [9.284, 5.263, 13.788], [8.938, 6.659, 6.53], [8.978, 0.225, 6.758], [2.276, 8.536, 13.685], [2.813, 1.052, 8.838], [1.783, 5.244, 10.867], [2.143, 2.153, 9.809], [1.058, 1.222, 10.598], [5.966, 8.413, 11.925], [5.62, 4.752, 12.252], [8.029, 9.513, 7.316], [2.961, 9.443, 18.196], [9.967, 1.344, 23.263], [4.719, 9.177, 22.162], [1.22, 7.738, 23.686], [6.468, 1.342, 23.264], [4.306, 9.18, 14.859], [9.967, 6.593, 23.262], [4.769, 9.439, 20.068], [2.969, 8.061, 21.87], [8.217, 9.18, 22.165], [2.969, 6.59, 23.259], [6.617, 4.222, 18.185], [1.215, 5.298, 23.629], [1.218, 3.927, 22.16], [9.984, 5.44, 19.515], [8.213, 5.3, 23.636], [2.87, 0.304, 19.655], [1.173, 9.421, 20.075], [8.219, 2.492, 23.689], [4.713, 6.629, 19.746], [6.468, 2.813, 21.874], [6.192, 9.631, 17.986], [8.219, 7.742, 23.69], [4.718, 7.738, 23.688], [8.217, 3.93, 22.163], [8.251, 9.572, 16.592], [8.101, 8.282, 18.22], [6.416, 0.385, 19.571], [4.47, 7.827, 16.224], [2.968, 2.81, 21.868], [4.716, 2.489, 23.688], [4.664, 8.138, 18.353], [8.213, 0.051, 23.638], [9.956, 0.091, 21.678], [1.091, 6.73, 19.698], [8.178, 9.483, 19.835], [1.221, 2.489, 23.687], [2.964, 0.086, 21.677], [2.888, 5.43, 19.534], [8.348, 6.735, 19.721], [4.677, 4.101, 20.018], [4.951, 3.158, 18.296], [9.508, 1.705, 17.858], [9.874, 7.163, 17.745], [8.113, 1.526, 19.89], [1.219, 9.177, 22.161], [9.967, 8.065, 21.874], [6.463, 0.09, 21.678], [1.215, 0.048, 23.631], [4.718, 3.928, 22.161], [2.965, 5.336, 21.676], [6.556, 1.717, 17.792], [5.556, 0.061, 15.213], [6.468, 6.59, 23.262], [6.462, 5.339, 21.676], [6.596, 5.693, 19.591], [1.339, 7.847, 16.054], [9.503, 4.269, 17.8], [4.719, 0.047, 23.633], [10.434, 9.817, 17.907], [6.469, 8.063, 21.874], [4.533, 1.461, 19.342], [9.956, 5.34, 21.677], [9.762, 0.448, 16.251], [10.031, 0.555, 19.542], [9.968, 2.814, 21.874], [2.968, 1.341, 23.261], [1.264, 8.25, 18.385], [4.718, 5.296, 23.632], [6.507, 7.109, 18.053], [8.285, 4.205, 20.066], [1.225, 4.274, 19.992], [2.888, 6.906, 18.07], [1.754, 3.577, 13.054], [7.131, 1.886, 12.701], [2.881, 9.338, 11.777], [1.225, 2.044, 13.935], [6.813, 0.337, 16.454], [3.474, 4.353, 17.698], [2.519, 0.97, 13.028], [0.67, 2.088, 15.706], [1.3, 1.446, 19.512], [4.227, 5.279, 14.472], [2.695, 10.087, 15.597], [7.722, 2.671, 14.249], [8.18, 2.945, 18.545], [0.943, 5.16, 16.037], [10.358, 6.663, 16.041], [8.129, 1.386, 15.475], [6.383, 3.796, 14.717], [10.377, 3.662, 16.288], [3.062, 5.915, 16.054]]}, "run_times": ["melt and quench of 2 cells with the learned potential PET-MAD, 64 runs (164 atoms): 2,656 to 9,174 s each on 4 vCPUs (AMD EPYC, Intel Xeon).", "r²SCAN relaxation, 128 runs (164 atoms): 116 to 869 s each on 16 vCPUs (AMD EPYC, Intel Xeon).", "HSE06 single point, 4 runs (164 atoms): 796 to 1,583 s each on 16 vCPUs (Intel Xeon)."]}